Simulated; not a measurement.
{"formula": "In2O3", "crystal": "In2O3", "space_group": "Ia-3", "property": "how much a point defect lowers the lattice thermal conductivity", "of": {"defect": "Er on In's site", "site": "24d (0.2838, 0, 0.25)", "charge": 0, "unpaired_electrons": 0, "guest's_distance_from_that_site_in_r²SCAN_Å": 0.0, "masses_amu": {"Er": 167.3, "In": 114.8}, "1e20_per_cm3_as_percent_of_the_atoms": 0.13}, "series": ["Defects on In's site in In2O3, at a charge of 0, as scatterers of heat", "Er on In's site in In2O3, at each charge, as a scatterer of heat", "Er on In's site in different crystals, at a charge of 0, as a scatterer of heat"], "method": {"programs": "VASP 6.6.1 for the forces, phono3py 4.13 for three-phonon scattering and the Boltzmann equation, FourPhonon 1.3 for four-phonon scattering, and our own scripts for the sum over the three lowest branches, isotope scattering (by Tamura's formula), relaxations, force constants and T-matrix", "steps": ["The defect's spin and starting structure were taken from a separate search of ours in VASP, among several structures.", "It was relaxed in r²SCAN in supercells of 80 and 160 sites, and from r²SCAN's structure in HSE06 and in PBEsol in 80, each at that method's own lattice constants. Its distances and stretching constants are given for the large supercell in r²SCAN, and for the small one in the other two.", "In each of those, force constants were calculated for the guest and its first neighbours, and for any far-moved or spin-bearing atoms and their neighbours, by moves of ±0.02 Å, with symmetry used for equivalent atoms. In r²SCAN's small supercell that was done for the nearest 13 atoms, out to about the second neighbours, and every method takes the outer ones' part from there. HSE06 and PBEsol take the change from the small supercell to the large one from r²SCAN. Further out, to about 9 Å, the change in the force constants comes from the defect's strain and the pure crystal's third-order constants.", "Each phonon's rate of scattering is the T-matrix's, which holds to all orders for one defect in an endless crystal (after Mingo and others, 2010). It's averaged over the defect's orientations, multiplied by the concentration, and added to the phonon's other rates. A rate that is given for a frequency is a weighted mean over the phonons within about 12% of it, each scaled to it as the fourth power (or within about 20% and as the square, for the pure crystal's). So near a sharp resonance it can be far from the rate at that very frequency. Mass and bonds interfere, so their separate parts don't add up to the whole. A resonance here is a frequency at which one scattering channel's phase shift rises through an odd multiple of π/2, where that channel scatters as strongly as it can. It may be sharp or very broad, and is counted only if the shift goes on by at least 0.1π before it falls back. The shifts are found with the crystal's spectrum smoothed over about 0.2% of its highest frequency, so a resonance that needs a sharper feature of that spectrum, such as a flat band's edge, isn't counted. In 200 tests on coarser grids of frequencies and wavevectors, 96% gave the same result within 3%. In the others the lowest resonance moved by up to 60%, or was found on only one grid.", "The pure crystal was relaxed in each method, at 0 K and with no thermal expansion. HSE06's was relaxed in r²SCAN with the hybrid's change in the forces and stress added, as found in a supercell of 80 atoms.", "Its harmonic force constants come from moving each atom by ±0.02 Å, in r²SCAN in a supercell of 160 atoms. HSE06's and PBEsol's are those, plus the method's own difference from r²SCAN in 80 atoms. Each supercell has one k-point, away from Γ, and a cutoff of 420 eV. The dipoles' long-range part has VASP's Born charges in PBEsol, and the electronic permittivity in r²SCAN from our DFT code. It's multiplied by 1.06 in HSE06 and 0.88 in PBEsol, as fitted to their distant force constants.", "Its third- and fourth-order constants were fitted to the forces in small, randomly shaken supercells, in r²SCAN and in PBEsol. HSE06 has no fit of its own. It takes r²SCAN's, with the third order multiplied by 1.03, the ratio of the two methods' cubic forces in one shaken supercell.", "The conductivity is the lattice's alone, with three-phonon, four-phonon and natural isotope scattering, and is a mean over directions unless one is named. Relaxation times were summed over a mesh of 343 wavevectors, except in the three lowest branches, which our own script summed over 6,000 distinct ones that crowd towards Γ. There the three- and four-phonon rates are interpolated, with the three-phonon ones near Γ calculated on meshes two and four times as fine. For longer waves than were calculated, both are taken to fall as the square of the frequency. What the full solution of the Boltzmann equation adds to the relaxation times' result was taken from a mesh of 125 wavevectors, and the tunnelling between branches was added."], "known_error": "This method missed our pass mark against measurements at 300 K. For 11 impurities that give few free carriers, r²SCAN's added thermal resistivity is typically off by a factor of 1.6, either way, where the mark was 1.5. The worst three are off by 2.5 to 3, and the conductivity itself typically by 22%. Of 21 pairs of their samples that differ clearly, 15 are in the right order. A twelfth impurity gave no result. No oxide is in that check. The change in the force constants is cut off beyond the nearest atoms, in every method alike. Against r²SCAN's own forces for a frozen sound wave, on ten dopants, that put the bonds' part of the scattering off by about 10% in the middle of the acoustic band, and by a typical factor of 1.5 (2.7 at worst) at the lowest frequencies tested, either way. Against published calculations of 12 defects, r²SCAN's added resistivity is within 40% for nine. For three shallow dopants it's about two to four times smaller than theirs, which we haven't explained."}, "results": {"r²SCAN": {"mean_conductivity_at_300_K_W_per_m_K": {"pure": 12.9, "1e17 per cm³": 12.9, "1e18 per cm³": 12.9, "1e19 per cm³": 12.8, "1e20 per cm³": 12.3, "1e21 per cm³": 9.87}, "defects_per_cm3_that_lower_it_by": {"a tenth": 2.8e+20, "half": "over 1e21"}, "with_1e20_defects_per_cm3": {"fall_at_300_K_percent": 4.3, "added_thermal_resistivity_at_300_K_m_K_per_kW": 3.5, "conductivity_at_300_K_with_part_of_the_scattering_W_per_m_K": {"the change of mass alone": 12.5, "the change of the bonds alone": 12.8}, "other_conductivities_W_per_m_K": {"at 200 K": {"pure": 22.4, "with_defects": 20.7}, "at 400 K": {"pure": 9.29, "with_defects": 9.02}, "at 600 K": {"pure": 6.12, "with_defects": 6.02}, "with boundaries that limit free paths to 20 nm, at 300 K": {"pure": 3.85, "with_defects": 3.72}, "with boundaries that limit free paths to 100 nm, at 300 K": {"pure": 6.41, "with_defects": 6.11}, "with boundaries that limit free paths to 1000 nm, at 300 K": {"pure": 10.1, "with_defects": 9.66}}, "below_which_half_of_the_heat_is_carried_by_relaxation_times_at_300_K": {"frequency_THz": {"pure": 1.6}, "free_path_nm": {"pure": 140}}, "mean_scattering_rates_of_phonons_at_300_K_per_ns": {"0.5 THz": {"by_the_defects": 0.0052, "by_their_mass_alone": 0.0033, "by_their_bonds_alone": 0.0017, "in_the_pure_crystal": 4.0}, "1 THz": {"by_the_defects": 0.095, "by_their_mass_alone": 0.057, "by_their_bonds_alone": 0.026, "in_the_pure_crystal": 14}, "1.5 THz": {"by_the_defects": 0.62, "by_their_mass_alone": 0.34, "by_their_bonds_alone": 0.14, "in_the_pure_crystal": 30}, "2 THz": {"by_the_defects": 2.9, "by_their_mass_alone": 1.5, "by_their_bonds_alone": 0.53, "in_the_pure_crystal": 52}, "3 THz": {"by_the_defects": 20, "by_their_mass_alone": 12, "by_their_bonds_alone": 3.4, "in_the_pure_crystal": 110}, "4 THz": {"by_the_defects": 23, "by_their_mass_alone": 17, "by_their_bonds_alone": 3.9, "in_the_pure_crystal": 190}}}, "lowest_resonance": "none up to 4.8 THz, below which over 90% of the pure crystal's heat is carried", "the_guest's_neighbours": [{"to": "2 O", "distance_Å": 2.18, "stretching_constant_eV_per_Å2": 5.8}, {"to": "2 O", "distance_Å": 2.23, "stretching_constant_eV_per_Å2": 4.8}, {"to": "2 O", "distance_Å": 2.29, "stretching_constant_eV_per_Å2": 3.2}], "In's_neighbours_in_the_pure_crystal": [{"to": "2 O", "distance_Å": 2.14, "stretching_constant_eV_per_Å2": 6.1}, {"to": "2 O", "distance_Å": 2.21, "stretching_constant_eV_per_Å2": 3.6}, {"to": "2 O", "distance_Å": 2.23, "stretching_constant_eV_per_Å2": 3.3}], "principal_stiffnesses_against_moving_that_atom_alone_eV_per_Å2": {"Er": [14.7, 17.5, 18.7], "In in the pure crystal": [12.9, 16.6, 19.3]}}, "HSE06": {"mean_conductivity_at_300_K_W_per_m_K": {"pure": 12.3, "1e17 per cm³": 12.3, "1e18 per cm³": 12.3, "1e19 per cm³": 12.2, "1e20 per cm³": 11.8, "1e21 per cm³": 9.59}, "defects_per_cm3_that_lower_it_by": {"a tenth": 3.1e+20, "half": "over 1e21"}, "with_1e20_defects_per_cm3": {"fall_at_300_K_percent": 3.9, "added_thermal_resistivity_at_300_K_m_K_per_kW": 3.3, "conductivity_at_300_K_with_part_of_the_scattering_W_per_m_K": {"the change of mass alone": 12.0, "the change of the bonds alone": 12.2}, "other_conductivities_W_per_m_K": {"at 200 K": {"pure": 21.1, "with_defects": 19.7}, "at 400 K": {"pure": 8.93, "with_defects": 8.69}, "at 600 K": {"pure": 5.99, "with_defects": 5.9}, "with boundaries that limit free paths to 20 nm, at 300 K": {"pure": 3.85, "with_defects": 3.73}, "with boundaries that limit free paths to 100 nm, at 300 K": {"pure": 6.29, "with_defects": 6.02}, "with boundaries that limit free paths to 1000 nm, at 300 K": {"pure": 9.77, "with_defects": 9.35}}, "below_which_half_of_the_heat_is_carried_by_relaxation_times_at_300_K": {"frequency_THz": {"pure": 1.6}, "free_path_nm": {"pure": 130}}, "mean_scattering_rates_of_phonons_at_300_K_per_ns": {"0.5 THz": {"by_the_defects": 0.0054, "by_their_mass_alone": 0.0031, "by_their_bonds_alone": 0.0021, "in_the_pure_crystal": 4.2}, "1 THz": {"by_the_defects": 0.094, "by_their_mass_alone": 0.053, "by_their_bonds_alone": 0.032, "in_the_pure_crystal": 14}, "1.5 THz": {"by_the_defects": 0.58, "by_their_mass_alone": 0.32, "by_their_bonds_alone": 0.16, "in_the_pure_crystal": 32}, "2 THz": {"by_the_defects": 2.6, "by_their_mass_alone": 1.4, "by_their_bonds_alone": 0.54, "in_the_pure_crystal": 55}, "3 THz": {"by_the_defects": 20, "by_their_mass_alone": 12, "by_their_bonds_alone": 3.6, "in_the_pure_crystal": 120}, "4 THz": {"by_the_defects": 23, "by_their_mass_alone": 17, "by_their_bonds_alone": 4.5, "in_the_pure_crystal": 210}}}, "lowest_resonance": "none up to 4.8 THz, below which over 90% of the pure crystal's heat is carried", "the_guest's_neighbours": [{"to": "2 O", "distance_Å": 2.18, "stretching_constant_eV_per_Å2": 5.6}, {"to": "2 O", "distance_Å": 2.23, "stretching_constant_eV_per_Å2": 4.8}, {"to": "2 O", "distance_Å": 2.28, "stretching_constant_eV_per_Å2": 3.2}], "In's_neighbours_in_the_pure_crystal": [{"to": "2 O", "distance_Å": 2.13, "stretching_constant_eV_per_Å2": 5.9}, {"to": "2 O", "distance_Å": 2.21, "stretching_constant_eV_per_Å2": 3.4}, {"to": "2 O", "distance_Å": 2.22, "stretching_constant_eV_per_Å2": 3.3}], "principal_stiffnesses_against_moving_that_atom_alone_eV_per_Å2": {"Er": [15.0, 17.8, 18.9], "In in the pure crystal": [12.9, 16.7, 19.6]}}, "PBEsol": {"mean_conductivity_at_300_K_W_per_m_K": {"pure": 12.2, "1e17 per cm³": 12.2, "1e18 per cm³": 12.2, "1e19 per cm³": 12.1, "1e20 per cm³": 11.7, "1e21 per cm³": 9.34}, "defects_per_cm3_that_lower_it_by": {"a tenth": 2.7e+20, "half": "over 1e21"}, "with_1e20_defects_per_cm3": {"fall_at_300_K_percent": 4.3, "added_thermal_resistivity_at_300_K_m_K_per_kW": 3.7, "conductivity_at_300_K_with_part_of_the_scattering_W_per_m_K": {"the change of mass alone": 11.9, "the change of the bonds alone": 12.1}, "other_conductivities_W_per_m_K": {"at 200 K": {"pure": 21.1, "with_defects": 19.5}, "at 400 K": {"pure": 8.81, "with_defects": 8.54}, "at 600 K": {"pure": 5.85, "with_defects": 5.75}, "with boundaries that limit free paths to 20 nm, at 300 K": {"pure": 3.67, "with_defects": 3.54}, "with boundaries that limit free paths to 100 nm, at 300 K": {"pure": 6.1, "with_defects": 5.81}, "with boundaries that limit free paths to 1000 nm, at 300 K": {"pure": 9.62, "with_defects": 9.15}}, "below_which_half_of_the_heat_is_carried_by_relaxation_times_at_300_K": {"frequency_THz": {"pure": 1.5}, "free_path_nm": {"pure": 130}}, "mean_scattering_rates_of_phonons_at_300_K_per_ns": {"0.5 THz": {"by_the_defects": 0.0058, "by_their_mass_alone": 0.0036, "by_their_bonds_alone": 0.0019, "in_the_pure_crystal": 4.2}, "1 THz": {"by_the_defects": 0.11, "by_their_mass_alone": 0.063, "by_their_bonds_alone": 0.031, "in_the_pure_crystal": 14}, "1.5 THz": {"by_the_defects": 0.72, "by_their_mass_alone": 0.39, "by_their_bonds_alone": 0.16, "in_the_pure_crystal": 31}, "2 THz": {"by_the_defects": 3.5, "by_their_mass_alone": 1.7, "by_their_bonds_alone": 0.62, "in_the_pure_crystal": 56}, "3 THz": {"by_the_defects": 22, "by_their_mass_alone": 13, "by_their_bonds_alone": 3.9, "in_the_pure_crystal": 120}, "4 THz": {"by_the_defects": 22, "by_their_mass_alone": 17, "by_their_bonds_alone": 4.0, "in_the_pure_crystal": 190}}}, "lowest_resonance": "none up to 4.6 THz, below which over 90% of the pure crystal's heat is carried", "the_guest's_neighbours": [{"to": "2 O", "distance_Å": 2.18, "stretching_constant_eV_per_Å2": 5.7}, {"to": "2 O", "distance_Å": 2.22, "stretching_constant_eV_per_Å2": 5.0}, {"to": "2 O", "distance_Å": 2.28, "stretching_constant_eV_per_Å2": 3.4}], "In's_neighbours_in_the_pure_crystal": [{"to": "2 O", "distance_Å": 2.14, "stretching_constant_eV_per_Å2": 5.8}, {"to": "2 O", "distance_Å": 2.21, "stretching_constant_eV_per_Å2": 3.5}, {"to": "2 O", "distance_Å": 2.23, "stretching_constant_eV_per_Å2": 3.3}], "principal_stiffnesses_against_moving_that_atom_alone_eV_per_Å2": {"Er": [14.4, 16.9, 17.9], "In in the pure crystal": [12.3, 15.7, 18.3]}}}, "agreement": "At 300 K, 1e20 of these defects per cm³ lower the mean conductivity by 4.3% in r²SCAN, 3.9% in HSE06 and 4.3% in PBEsol. So the methods agree closely on the added resistivity, whose largest value is 1.13 times the smallest. Beside that of the In that it replaces, the guest's mean stiffness is 4% higher in r²SCAN, 5% higher in HSE06 and 6% higher in PBEsol. In every method the change of mass alone scatters more than that of the bonds. None of them has a resonance in the range that was searched.", "structure": {"host": {"cell_in_Å": {"r²SCAN": {"a": 10.176}, "HSE06": {"a": 10.151}, "PBEsol": {"a": 10.17}}, "sites_in_r²SCAN": [["In", "8a", 0.0, 0.0, 0.0], ["In", "24d", 0.2838, 0.0, 0.25], ["O", "48e", 0.0954, 0.1402, 0.6321]], "starting_structure": "a measured one from the Crystallography Open Database"}, "the_guest's_place_in_r²SCAN_as_fractions_of_the_cell": [0.284, 0.0, 0.25], "nearby_atoms_in_r²SCAN_in_Å_from_the_guest_with_x_along_a_and_y_in_the_plane_of_a_and_b": [["Er", 0.0, 0.0, 0.0], ["O", -1.58, 0.99, 1.14], ["O", -1.58, -0.99, -1.14], ["O", 0.79, 1.35, -1.58], ["O", 0.79, -1.35, 1.58], ["O", 1.24, -1.47, -1.23], ["O", 1.24, 1.47, 1.23], ["In", 2.21, -0.01, -2.55], ["In", 2.21, 0.01, 2.55], ["In", 2.21, 2.56, -0.34], ["In", 2.21, -2.56, 0.34], ["In", -0.35, 2.22, 2.56], ["In", -0.35, -2.22, -2.56]]}, "notes": {"on all the methods": ["These values are for this defect alone, spread at random, with no clusters or precipitates. The higher concentrations may be far more than the crystal can dissolve.", "The 4f electrons of Er are held in the core, as many as Er³⁺ has.", "Spin–orbit coupling is left out.", "In r²SCAN, the added resistivity at 1e20 per cm³ changes by 2.9% without the finest mesh of wavevectors, by relaxation times, and by 1.3% if the second neighbours' own force constants come from the strain alone.", "The pure crystal's own force constants and scattering rates were calculated once beforehand, in 3,267 core-hours, which the runs below leave out."]}, "run_times": ["r²SCAN relaxation in VASP (80 atoms): 700 s on 16 vCPUs (Intel Xeon).", "r²SCAN force constants in VASP, 3 runs (80 atoms): 1,021 to 2,602 s each on 16 vCPUs (AMD EPYC).", "the change in the force constants, and the supercell's stability, 4 runs: 2 s each on 4 vCPUs (AMD EPYC, Intel Xeon).", "r²SCAN relaxation in VASP (160 atoms): 1,850 s on 32 vCPUs (AMD EPYC).", "r²SCAN force constants in VASP, 4 runs (160 atoms): 1,928 to 5,119 s each on 32 vCPUs (AMD EPYC, Intel Xeon).", "the T-matrix, and the Boltzmann equation in phono3py, 3 runs: 251 to 302 s each on 16 vCPUs (AMD EPYC, Intel Xeon).", "the scattering's phase shifts, for any resonances, 3 runs: 94 to 109 s each on 16 vCPUs (AMD EPYC, Intel Xeon).", "HSE06 relaxation in VASP (80 atoms): 663 s on 32 vCPUs (AMD EPYC).", "HSE06 force constants in VASP, 4 runs (80 atoms): 8,110 to 10,853 s each on 32 vCPUs (AMD EPYC, Intel Xeon).", "PBEsol relaxation in VASP (80 atoms): 188 s on 16 vCPUs (AMD EPYC).", "PBEsol force constants in VASP (80 atoms): 1,581 s on 16 vCPUs (AMD EPYC)."]}